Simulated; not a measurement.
{"formula": "SrS", "space_group": "Fm-3m", "property": "relaxed structure and ground state", "method": {"name": "optB86b-vdW", "program": "VASP 6.6.1", "in_general": "The crystal is relaxed with density functional theory in VASP, a plane-wave PAW code, using optB86b-vdW, a nonlocal van der Waals functional, with spin. DFT starts from a learned potential's guess (PET-MAD or PET-OMat) where that lies near the starting structure, and from the starting structure too where the guess goes far. A few collinear magnetic orders are tried wherever a moment survives, and the relaxation keeps the starting symmetry unless such an order lowers it. All this is at 0 K, for perfectly ordered crystals, without zero-point energy, spin–orbit coupling or a Hubbard U. VASP gives the energies, forces and stresses, and our own optimiser moves the atoms and the cell, with the stress corrected for the finite cutoff."}, "values": {"volume_Å3_per_atom": 27.03, "density_g_per_cm3": 3.68, "formation_energy_eV_per_atom": -2.305, "band_gap_eV": 2.44, "least_direct_gap_eV": 2.9, "magnetic_order": "none"}, "structure": {"cell": {"a": 6.002}, "sites": [["Sr", "4a", 0, 0, 0], ["S", "4b", 0.5, 0.5, 0.5]], "relaxed_in": "optB86b-vdW", "starting_structure": "a measured one from the Crystallography Open Database", "before_relaxation": {"space_group": "Fm-3m", "cell": {"a": 6.019}, "sites": [["Sr", "4a", 0, 0, 0], ["S", "4b", 0.5, 0.5, 0.5]]}}, "measured": ["Measured at an unlisted temperature: a = 6.019 Å (Rutt et al., Chemical Communications, 2006; COD 7101265). The relaxed volume is 0.8% smaller."], "notes_on_the_results": {"notes": ["Relaxed SrS: space group Fm-3m, 2 atoms in the primitive cell, 27.03 Å³ per atom, 3.68 g/cm³", "Neighbours: Sr has 6 S at 3.00 Å [SrS₆ octahedron]. S has 6 Sr at 3.00 Å.", "Formation energy: −2.305 eV per atom, from fcc Sr (space group Fm-3m) and orthorhombic S₈ (space group Fddd).", "Magnetism: no moments survive from a start with parallel spins.", "Band gap (optB86b-vdW): 2.44 eV, indirect, from Γ to X. The least direct gap is 2.90 eV, at X."]}, "run_times": {"this_calculation": ["VASP, optB86b-vdW single point, 2 runs (2 atoms): 11 s (5×5×5 k-mesh, spin-polarised, light settings) and 14 s (7×7×7 k-mesh) on 16 vCPUs.", "The learned potential PET-OMat, finite-difference Hessian to precondition DFT's relaxation (2 atoms): 8 s on 4 vCPUs (AMD EPYC).", "VASP, optB86b-vdW relaxation (2 atoms, 5×5×5 k-mesh, 3 steps): 23 s on 16 vCPUs (AMD EPYC).", "VASP, optB86b-vdW single point with band energies (2 atoms, 6×6×6 k-mesh, bands at 52 k-points): 25 s on 16 vCPUs (Intel Xeon).", "Together these used 20 vCPU-minutes."]}}